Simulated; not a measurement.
{"formula": "LaVI5O16", "space_group": "P2_1/c", "property": "relaxed structure and ground state", "method": {"name": "revPBE", "program": "dft", "in_general": "The crystal is relaxed with density functional theory in a plane-wave PAW code, using revPBE, a GGA functional, with spin. DFT starts from a learned potential's guess (PET-MAD or PET-OMat) where that lies near the starting structure, and from the starting structure too where the guess goes far. A few collinear magnetic orders are tried wherever a moment survives, and the relaxation keeps the starting symmetry unless such an order lowers it. All this is at 0 K, for perfectly ordered crystals, without zero-point energy, spin–orbit coupling, a Hubbard U or long-range dispersion forces."}, "caution": "Some of these results are doubtful; see the notes after them.", "values": {"volume_Å3_per_atom": 17.37, "density_g_per_cm3": 4.49, "formation_energy_eV_per_atom": -0.781, "band_gap_eV": 1.19, "least_direct_gap_eV": 1.19, "magnetic_order": "ferromagnetic", "net_spin_moment_μB_per_formula_unit": 1.0, "largest_atomic_spin_moment_μB": 0.66}, "structure": {"cell": {"a": 7.901, "b": 18.622, "c": 13.083, "beta": 123.89}, "sites": [["La", "4e", -0.0072, 0.232, 0.2481], ["V", "4e", 0.4992, 0.5022, 0.7773], ["I", "4e", 0.0375, 0.5083, 0.2476], ["I", "4e", 0.139, 0.6289, 0.563], ["I", "4e", 0.2952, 0.3263, 0.0935], ["I", "4e", 0.3615, 0.6638, 0.0697], ["I", "4e", 0.4535, 0.1229, 0.0679], ["O", "4e", -0.0011, 0.0976, 0.2097], ["O", "4e", 0.0476, 0.1761, 0.4448], ["O", "4e", 0.0997, 0.0434, 0.8822], ["O", "4e", 0.1963, 0.6647, 0.9019], ["O", "4e", 0.1949, 0.6958, 0.4819], ["O", "4e", 0.2043, 0.6836, 0.6956], ["O", "4e", 0.248, 0.1897, 0.9832], ["O", "4e", 0.2351, 0.2127, 0.6984], ["O", "4e", 0.2846, 0.075, 0.6161], ["O", "4e", 0.3052, 0.5219, 0.293], ["O", "4e", 0.3302, 0.5652, 0.0831], ["O", "4e", 0.323, 0.5156, 0.8023], ["O", "4e", 0.3615, 0.0857, 0.1608], ["O", "4e", 0.3542, 0.6855, 0.3179], ["O", "4e", 0.3782, 0.5764, 0.6307], ["O", "4e", 0.3879, 0.1718, 0.4072]], "relaxed_in": "revPBE", "starting_structure": "a measured one from the Crystallography Open Database", "before_relaxation": {"space_group": "P2_1/c", "cell": {"a": 7.562, "b": 18.102, "c": 12.624, "beta": 124.26}, "sites": [["La", "4e", 0.0119, 0.2338, 0.2602], ["V", "4e", 0.4961, 0.5013, 0.7682], ["I", "4e", 0.0297, 0.5051, 0.2408], ["I", "4e", 0.1288, 0.6293, 0.5518], ["I", "4e", 0.3129, 0.3264, 0.1024], ["I", "4e", 0.3457, 0.6629, 0.0658], ["I", "4e", 0.4579, 0.1247, 0.0631], ["O", "4e", 0.0091, 0.0928, 0.2105], ["O", "4e", 0.0487, 0.1763, 0.4525], ["O", "4e", 0.0943, 0.0515, 0.8741], ["O", "4e", 0.1725, 0.6612, 0.8931], ["O", "4e", 0.2021, 0.6964, 0.4763], ["O", "4e", 0.2177, 0.6822, 0.6935], ["O", "4e", 0.25, 0.1943, 0.9741], ["O", "4e", 0.267, 0.2214, 0.7094], ["O", "4e", 0.2819, 0.0786, 0.6346], ["O", "4e", 0.3116, 0.5223, 0.3], ["O", "4e", 0.318, 0.5646, 0.0859], ["O", "4e", 0.3306, 0.5186, 0.8061], ["O", "4e", 0.3479, 0.0881, 0.1507], ["O", "4e", 0.3518, 0.6863, 0.3128], ["O", "4e", 0.359, 0.57, 0.6107], ["O", "4e", 0.3959, 0.1667, 0.412]]}}, "measured": ["The calculation began from the structure of COD 7026263 (Sun et al., Dalton Transactions, 2010, doi:10.1039/c0dt00305k)."], "notes_on_the_results": {"notes": ["Relaxed LaVO(IO₃)₅: space group P2_1/c, 92 atoms in the primitive cell, 17.37 Å³ per atom, 4.49 g/cm³", "Neighbours: La has 9 O at 2.52 to 2.96 Å. V has 6 O (1 at 1.62 and 5 at 2.00 to 2.24 Å) [VO₆ octahedron, uneven bonds, angles 75 to 105°]. I1, I2, I3, I4 and I5 have 3 O at 1.82 to 1.87 Å [IO₃ trigonal pyramid]. O1, O2, O4, O5, O6, O8 and O14 have 1 I at 1.82 to 1.84 Å and 1 La at 2.52 to 2.59 Å. O3 has 1 I at 1.82 Å. O7 and O16 have 1 I at 1.83 to 1.84 Å and 1 La at 2.84 to 2.96 Å. O9, O10, O13 and O15 have 1 I at 1.86 to 1.87 Å and 1 V at 2.01 to 2.24 Å (I–O–V 122 to 139°). O11 has 1 I at 1.87 Å and 1 V at 2.00 Å (I–O–V 130°). O12 has 1 V at 1.62 Å.", "DFT ends in this structure both from the starting structure and from a learned potential's guess.", "Formation energy: −0.781 eV per atom, from double hcp La (space group P6_3/mmc), bcc V (space group Im-3m), solid I₂ (space group Cmce) and O₂ molecules.", "Magnetism: undecided, since a doubled cell would be over our limit of 160 atoms, and so no order that alternates from cell to cell was tried. The results here are for the lowest order that was found without doubling the cell, which is ferromagnetic, with a net moment of 1.00 μB per formula unit (μ₀M = 0.029 T). There too, the lowest states are too close to rank with confidence. The moments within atomic spheres, whose radii are about 0.4 of each atom's shortest bond and so grow with it, are V 0.66, O12 −0.08 μB.", "This is the lowest state found from six collinear starts. On the structure relaxed from parallel spins, rougher runs with fewer k-points give the states these energies in meV per V, by the share of V–V pairs that are opposed: none at 5.82 Å and all at 9.34 Å, 0.0; parallel, 0; half at 5.82 Å and half at 9.34 Å, 0.0; all at 5.82 Å and all at 9.34 Å, +0.1. With the full k-points, and relaxed only where that promised a gain, the best other state lies within 0.1 meV per V of it. The list leaves out further states, from +0.1 up.", "Band gap (revPBE): 1.19 eV, direct, at the zone-boundary point k = (0.5, 0, 0). Both edges belong to the majority spin. The valence bands are as high at Γ, to within 0.01 eV. Here k is in the reciprocal axes of the conventional cell."]}, "run_times": {"this_calculation": ["The learned potential PET-OMat, first guess at the structure, which DFT may not use (92 atoms): 17 s on 4 vCPUs (Intel Xeon).", "revPBE single point, 11 runs (92 atoms): from 22 s (6 k-points, light settings) to 2.8 min (24 k-points, spin-polarised) on 16 vCPUs (Intel Xeon), summing to 12 min.", "revPBE relaxation, 2 runs (92 atoms, spin-polarised): 4.2 min (6 k-points, 8 steps) and 4.8 min (18 k-points, 10 steps) on 16 vCPUs (Intel Xeon).", "revPBE single point with band energies, 2 runs (92 atoms, 24 k-points, spin-polarised): 1.9 min (bands at 15 k-points) and 3.9 min (bands at 32 k-points) on 16 vCPUs.", "Together these used 7.2 vCPU-hours."]}}